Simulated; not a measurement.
{"formula": "Ba4SnTe5", "space_group": "I4", "property": "large polarons", "method": {"name": "r²SCAN+rVV10, by Fröhlich's model and Feynman's solution of it, from the band masses, the Born charges and the vibrations at Γ, with the response to a field in r²SCAN", "program": "dft", "known_error": "In our tests on six simple semiconductors and halides, the electrons' coupling lay within 20% of the value that follows from measurements in five (listed by Devreese, arXiv:cond-mat/0004497) and was half of it in CuCl (whose measured phonon we took from memory), and holes, edges of d or f bands and compounds of Pb, Bi or Po weren't tested."}, "notes": ["Spin–orbit coupling is left out. Where an edge is made of the levels of Sn or Te, other than s levels, it can change that carrier's mass severalfold, and the other values change with the mass.", "Masses are in electron masses, at the polar phonons' energy from each band edge, and α is the Fröhlich coupling. The model leaves out short-range forces, which can trap a carrier whatever its α.", "Here k is in the reciprocal vectors of the cell that is given.", "The remaining notes are on the crystal's structure and ground state.", "The gap in r²SCAN+rVV10 is typically 20 to 30% too narrow, by our tests.", "With spin–orbit coupling a gap in r²SCAN+rVV10 is usually too narrow, so it needn't be nearer the real one than the gap without."], "caution": "Some of these results are doubtful; see the notes after them.", "values": {"electron_frohlich_coupling": null, "electron_polaron_binding_meV": null, "electron_polaron_mass_m_e": null, "hole_frohlich_coupling": null, "hole_polaron_binding_meV": null, "hole_polaron_mass_m_e": null, "mean_longitudinal_polar_phonon_meV": 14}, "structure": {"cell": {"a": 10.909, "c": 6.965}, "sites": [["Ba", "8c", 0.098, 0.2999, 0], ["Sn", "2a", 0, 0, 0.471], ["Te", "2a", 0, 0, 0.0463], ["Te", "8c", 0.0964, 0.2888, 0.4989]], "relaxed_in": "r²SCAN+rVV10", "starting_structure": "a calculated one from the Alexandria database"}, "ground_state": {"method": "r²SCAN+rVV10", "program": "dft", "energy_above_hull_meV_per_atom": 34, "magnetic_order": "none"}, "notes_on_the_results": {"notes": ["ε∞ is 6.59 and ε₀ is 22.1, and 1/ε∞ − 1/ε₀, as a mean over directions, is 0.104. The longitudinal polar modes that screen most lie between 7 and 18 meV.", "Electrons, at the zone-boundary point k = (1, 0, 0): the conductivity mass is 0.42, and α uses ⟨√m⟩² = 0.46. Summed over the polar modes, α is 2.23, and with a mean phonon of 14 meV the length √(ħ/2mω) is 24.6 Å. The polaron is bound by 31.5 meV, and its mass is 0.70. With the band's anisotropy, the coupling is taken to add to the polaron's mass as α = 2.57 would in a round band. By direction and band, the masses run from about 0.31 to 1.3 or more, so one mass stands for them only roughly. None of these numbers for the electrons counts as a value, since in r²SCAN+rVV10 another valley at the zone-boundary point k = (0.5, 0.5, 0), or a flat stretch of the band, lies within 0.05 eV of their edge, and the model leaves that out.", "Holes, at a point near k = (0.3, 0.14, 0): the conductivity mass is 0.91, and α uses ⟨√m⟩² = 0.91. Summed over the polar modes, α is 3.19, and with a mean phonon of 14 meV the length √(ħ/2mω) is 17.5 Å. The polaron is bound by 45.6 meV, and its mass is 1.8. None of these numbers for the holes counts as a value, since in r²SCAN+rVV10 another valley at the zone-boundary point k = (0.5, 0.5, 0.5), or a flat stretch of the band, lies within 0.05 eV of their edge, and the model leaves that out."]}, "run_times": {"this_property": ["r²SCAN+rVV10 finite-difference Γ-point phonons with their ground state (10 atoms, 45 k-points): 3.8 min on 16 vCPUs (Intel Xeon).", "r²SCAN DFPT permittivity and Born charges with their ground state (10 atoms, 45 k-points, 6×6×6 k-mesh for the density and further k-points of its own for the field's response): 66 s on 16 vCPUs (AMD EPYC).", "r²SCAN+rVV10 single point with band energies, 4 runs (10 atoms, 32 k-points): from 13 s (bands at 34 k-points) to 69 s (bands at 197 k-points) on 16 vCPUs (Intel Xeon), summing to 2.0 min.", "r²SCAN+rVV10 single point with band energies, 3 runs (10 atoms, 32 k-points): from 16 s (bands at 1 k-point) to 19 s (bands at 5 k-points) on 4 vCPUs (Intel Xeon), summing to 53 s.", "Together these used 1.9 vCPU-hours."]}}